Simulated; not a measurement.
{"formula": "HgSb4S8", "space_group": "C2/c", "property": "the band gap in LAK, TASK, mTASK or HLE17, semilocal stand-ins for a hybrid", "method": {"name": "a meta-GGA made for gaps, starting from the crystal as relaxed in r²SCAN+rVV10", "program": "VASP 6.6.1", "settings": {"functional": "HLE17"}, "run_in": "HLE17", "in_general": "Each meta-GGA is self-consistent on the ground state's structure and magnetic order, without spin–orbit coupling. In our tests against measured gaps, mean errors for s–p semiconductors and wide-gap insulators were: TASK +0.1 and −0.5 eV, mTASK +0.4 and +0.5, LAK −0.2 and −2.4, HLE17 −0.3 and −1.7, and r²SCAN −0.6 and −2.5. All were low for oxides with empty d shells, and TASK averaged −0.7 in oxides and fluorides. VASP gives the levels, and our own scripts find the band edges. Any check in GPAW calls Libxc through a wrapper of our own for LAK and HLE17, and makes some of its PAW files afresh.", "caveats": ["HLE17's authors scaled its exchange and correlation empirically, partly to match semiconductors' measured band gaps, and this crystal may have been among those used."]}, "structure": {"cell": {"a": 21.714, "b": 3.926, "c": 30.305, "beta": 104.1}, "sites": [["Hg", "4a", 0, 0, 0], ["Hg", "4e", 0, 0.5022, 0.25], ["Sb", "8f", 0.0745, 0.0202, 0.8693], ["Sb", "8f", 0.0746, 0.4828, 0.1193], ["Sb", "8f", 0.2142, 0.4727, 0.0423], ["Sb", "8f", 0.2142, 0.0449, 0.7921], ["S", "8f", 0.0387, 0.0023, 0.672], ["S", "8f", 0.0387, 0.4982, 0.4221], ["S", "8f", 0.0924, -0.0022, 0.5596], ["S", "8f", 0.0923, 0.4999, 0.3096], ["S", "8f", 0.1822, 0.4846, 0.2286], ["S", "8f", 0.1823, 0.0059, 0.9787], ["S", "8f", 0.2225, 0.0103, 0.6486], ["S", "8f", 0.2224, 0.4933, 0.8986]], "relaxed_in": "r²SCAN+rVV10", "starting_structure": "a measured one from the Crystallography Open Database"}, "values": {"band_gap_in_HLE17_in_eV": 1.59, "excess_of_the_least_direct_gap_over_the_band_gap_in_HLE17_in_eV": 0.21}, "notes_on_the_results": {"notes": ["Band gap in HLE17, by VASP, on the structure that r²SCAN+rVV10 gave: 1.59 eV, indirect, from a point near k = (0, 0.23, 0) to the zone-boundary point k = (1, 0, 0). The least direct gap is 1.80 eV, at a point near k = (0.24, 0, −0.2). Here k is in the reciprocal axes of the conventional cell.", "Band gap in r²SCAN+rVV10 itself, by our DFT code in the ground state: 1.30 eV, indirect, from a point near k = (0.13, 0.22, 0.03) to a point near k = (0.42, 0, −0.36)."]}, "run_times": {"this_calculation": ["VASP, HLE17 ground state and band-edge search (52 atoms, 12 k-points): 4.8 h on 16 vCPUs (Intel Xeon)."]}}